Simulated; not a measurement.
{"formula": "CoTa2O6", "space_group": "P4_2/mnm", "property": "Raman spectrum", "method": {"name": "harmonic modes at Γ, from force constants by displacements in r²SCAN+U, and Raman tensors by perturbation theory in PBEsol, with Placzek's formula for a powder's areas at 532 nm and 300 K, off resonance", "program": "The DFT code, with our own scripts for the modes, their symmetries and their areas", "known_error": "In our tests on 11 magnets with a gap, ten of them with a U, half of 62 measured Raman lines were met within 1.2%, and nine in ten within 3.8%."}, "notes": ["Strongest means of largest area. Widths aren't calculated, and a narrow line may stand taller.", "At third order the DFT code takes a magnet only in a GGA without a U, whose gap is usually far too narrow, and the response may then be several times too large. So the lines' areas, the permittivity and any longitudinal frequency are unsettled, and nothing that rests on them counts as a value.", "Only a few kinds of bond are examined in naming a mode's motion, so it may also stretch others.", "The magnetic order has less symmetry than the atoms, and the modes are averaged over its domains, so any splitting that it causes is left out.", "Scattering by magnons is left out.", "The values leave out spin–orbit coupling.", "The remaining notes are on the crystal's structure and ground state.", "In our tests on oxides, the gap in r²SCAN with a U missed measured ones by 0.5 eV on average, and was about as often too wide as too narrow.", "r²SCAN+U can choose the wrong magnetic order, or give one to a crystal that really has none."], "caution": "Some of these results are doubtful; see the notes after them.", "values": {"lines_allowed_by_symmetry": 16, "strongest_line_cm-1": null, "strongest_line_percent_of_area": null, "strongest_line_efficiency_1e-9_per_cm_per_sr": null, "total_efficiency_1e-9_per_cm_per_sr": null, "lines": [{"frequency_cm-1": 32, "symmetry": "Eg", "area_percent_of_strongest": null, "kinetic_energy_and_motion": "Ta 99%"}, {"frequency_cm-1": 132, "symmetry": "B1g", "area_percent_of_strongest": null, "kinetic_energy_and_motion": "O 100%"}, {"frequency_cm-1": 178, "symmetry": "Eg", "area_percent_of_strongest": null, "kinetic_energy_and_motion": "Ta 66%, O 34%"}, {"frequency_cm-1": 209, "symmetry": "B2g", "area_percent_of_strongest": null, "kinetic_energy_and_motion": "Ta 86%"}, {"frequency_cm-1": 229, "symmetry": "Eg", "area_percent_of_strongest": null, "kinetic_energy_and_motion": "O 71%, Ta 29%"}, {"frequency_cm-1": 238, "symmetry": "A1g", "area_percent_of_strongest": null, "kinetic_energy_and_motion": "Ta 98%"}, {"frequency_cm-1": 315, "symmetry": "B1g", "area_percent_of_strongest": null, "kinetic_energy_and_motion": "O 100%"}, {"frequency_cm-1": 395, "symmetry": "Eg", "area_percent_of_strongest": null, "kinetic_energy_and_motion": "O 95%; stretches Co–O"}, {"frequency_cm-1": 445, "symmetry": "Eg", "area_percent_of_strongest": null, "kinetic_energy_and_motion": "O 100%; stretches Ta–O"}, {"frequency_cm-1": 466, "symmetry": "A1g", "area_percent_of_strongest": null, "kinetic_energy_and_motion": "O 99%; stretches Co–O"}, {"frequency_cm-1": 523, "symmetry": "B2g", "area_percent_of_strongest": null, "kinetic_energy_and_motion": "O 93%; stretches Co–O"}, {"frequency_cm-1": 574, "symmetry": "Eg", "area_percent_of_strongest": null, "kinetic_energy_and_motion": "O 100%; stretches Ta–O"}, {"frequency_cm-1": 641, "symmetry": "A1g", "area_percent_of_strongest": null, "kinetic_energy_and_motion": "O 100%; stretches Ta–O"}, {"frequency_cm-1": 676, "symmetry": "B2g", "area_percent_of_strongest": null, "kinetic_energy_and_motion": "O 94%; stretches Ta–O and Co–O"}, {"frequency_cm-1": 677, "symmetry": "A1g", "area_percent_of_strongest": null, "kinetic_energy_and_motion": "O 100%; stretches Co–O and Ta–O"}, {"frequency_cm-1": 888, "symmetry": "B2g", "area_percent_of_strongest": null, "kinetic_energy_and_motion": "O 99%; stretches Ta–O"}], "optical_modes_by_where_symmetry_allows_them": {"Raman": "4A1g + 2B1g + 4B2g + 6Eg", "infrared": "4A2u + 8Eu", "neither Raman nor infrared": "A1u + 2A2g + 5B1u + B2u"}, "mean_electronic_permittivity_in_PBEsol": null}, "structure": {"cell": {"a": 4.749, "c": 9.162}, "sites": [["Co", "2a", 0, 0, 0], ["Ta", "4e", 0, 0, 0.331], ["O", "4f", 0.3114, 0.3114, 0], ["O", "8j", 0.2954, 0.2954, 0.3231]], "relaxed_in": "r²SCAN+U (U = 2.3 eV on Co)", "starting_structure": "a measured one from the Crystallography Open Database"}, "ground_state": {"method": "r²SCAN+U", "program": "dft", "energy_above_hull_meV_per_atom": 0, "magnetic_order": "antiferromagnetic"}, "notes_on_the_results": {"notes": ["Those differ slightly, which adds to the error of any difference between the runs, and can by itself fail a check.", "Its lines under 50 cm⁻¹ aren't counted among the strongest, in the shares or in the efficiencies. They lie close to the laser's own line, and their areas go nearly as the inverse square of an unsure frequency. As calculated, and in percent of the strongest line above 50 cm⁻¹, the area is 2 at 32 cm⁻¹.", "By the unsettled areas, the line of largest area above 50 cm⁻¹, at 677 cm⁻¹ and of symmetry A1g, has an efficiency of 8591 × 10⁻⁹ per cm and steradian, and 49% of the area of all the lines above 50 cm⁻¹. Together, they have 17702 × 10⁻⁹ per cm and steradian.", "In the vibration at 677 cm⁻¹, with the largest move of an atom taken as 0.1 Å, the first-order changes of length include 0.00 to +0.06 Å for Ta–O (1.97 to 2.00 Å long, and changing most at 2.00) and −0.10 to −0.01 Å for Co–O (2.09 to 2.13 Å long, and changing most at 2.09).", "For the three strongest lines above 50 cm⁻¹ by the unsettled areas, the sites with at least 15% of the kinetic energy are: O1 (94%) in the A1g line at 677 cm⁻¹; O2 (94%) in the A1g line at 466 cm⁻¹; O2 (78%) in the B2g line at 523 cm⁻¹. An element's sites are numbered in the structure's order.", "With a least direct gap of only 0.35 eV in PBEsol, the Raman strengths are rough, and in our test a gap of 1.2 eV gave ZnO the wrong strongest line. They grow fast as a gap narrows, so any error in the gap shows in them, and a laser of 2.33 eV that is near the real gap, or above it, gives other strengths, by resonance.", "A separate calculation of its harmonic spectrum, by frozen waves, found no imaginary mode at its own wavevectors."]}, "run_times": {"this_property": ["r²SCAN+U finite-difference Γ-point phonons with their ground state (36 atoms, 24 k-points, spin-polarised): 51 min on 16 vCPUs (AMD EPYC).", "PBEsol single point (36 atoms, 24 k-points, spin-polarised): 30 s on 4 vCPUs (AMD EPYC).", "PBEsol DFPT Raman tensors and χ⁽²⁾ with their ground state (36 atoms, 45 k-points, 96-point k-mesh for the field's response in a reduced basis, spin-polarised): 41 min on 16 vCPUs (AMD EPYC).", "PBEsol single point (36 atoms, 24 k-points, spin-polarised): 73 s on 4 vCPUs (AMD EPYC).", "PBEsol single point (36 atoms, 90 k-points, spin-polarised): 64 s on 16 vCPUs (AMD EPYC).", "PBEsol single point with band energies, 2 runs (36 atoms, 90 k-points, spin-polarised): 84 s (bands at 11 k-points) and 2.2 min (bands at 62 k-points) on 16 vCPUs (AMD EPYC).", "Together these used 26 vCPU-hours."]}}